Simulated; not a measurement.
{"formula": "LaY2Cu4Ge4", "space_group": "Immm", "property": "electric field gradients and quadrupole couplings", "method": {"name": "r²SCAN", "program": "dft", "known_error": "In our tests on 74 crystals, 83 quadrupole couplings of various elements lay typically 10% from the measured ones, and within 25% four times in five, though small ones can be far off."}, "notes": ["The gradients are for atoms at rest. Vzz is the tensor's principal value of largest size. A coupling is the size of eQVzz/h, for the isotope's tabulated quadrupole moment Q (Stone, IAEA, INDC(NDS)-0833, 2021). A site's number counts its element's sites in the structure's order."], "caution": "Some of these results are doubtful; see the notes after them.", "structure": {"cell": {"a": 4.208, "b": 6.791, "c": 14.054}, "sites": [["La", "2a", 0, 0, 0], ["Y", "4j", 0.5, 0, 0.3695], ["Cu", "8l", 0, 0.3121, 0.3302], ["Ge", "4h", 0, 0.1833, 0.5], ["Ge", "4i", 0, 0, 0.2201]], "relaxed_in": "r²SCAN", "starting_structure": "a calculated one from the Open Quantum Materials Database"}, "values": {"sites": {"La": {"Vzz_1e21_V_per_m2": 4.79, "asymmetry": 0.44, "isotope": "139La", "quadrupole_coupling_size_MHz": 23.9, "highest_NQR_line_MHz": 5.01}, "Y": {"Vzz_1e21_V_per_m2": 3.69, "asymmetry": 0.02}, "Cu": {"Vzz_1e21_V_per_m2": -1.41, "asymmetry": 0.71, "Vzz_axis": "at 54° to its shortest bond (to Ge)", "isotope": "63Cu", "quadrupole_coupling_size_MHz": 7.48, "highest_NQR_line_MHz": 4.04}, "Ge1": {"Vzz_1e21_V_per_m2": -6.3, "asymmetry": 0.91, "isotope": "73Ge", "quadrupole_coupling_size_MHz": 29.8, "highest_NQR_line_MHz": 4.62}, "Ge2": {"Vzz_1e21_V_per_m2": 8.12, "asymmetry": 0.9, "isotope": "73Ge", "quadrupole_coupling_size_MHz": 38.5, "highest_NQR_line_MHz": 5.98}}}, "ground_state": {"method": "r²SCAN", "program": "dft", "energy_above_hull_meV_per_atom": 26, "magnetic_order": "none"}, "notes_on_the_results": {"notes": ["At Cu, a coarser mesh of k-points changes the gradient by 6%.", "By Löwdin's projections, Cu's d orbitals hold 9.72 electrons, and dxy + dx²−y² − (dxz + dyz)/2 − dz² is +0.01, with z along the axis of Vzz. These counts move charge from anions to cations, so they compare only between sites with like neighbours, and to about 0.03 electron. A positive imbalance makes Vzz more positive, but uneven p orbitals, which aren't counted, often outweigh it.", "At La, Y, Ge1 and Ge2, a coarser mesh of k-points may change the gradient by up to a quarter, or by 0.04 × 10²¹ V/m² where it is small.", "Where the asymmetry is near 1, Vzz's sign and axis say little."]}, "run_times": {"this_property": ["r²SCAN single point with electric field gradients (11 atoms, 1,024 k-points): 21 s on 16 vCPUs (AMD EPYC).", "r²SCAN single point with electric field gradients (11 atoms, 480 k-points): 43 s on 4 vCPUs (AMD EPYC).", "r²SCAN single point (11 atoms, 480 k-points): 50 s on 4 vCPUs (AMD EPYC).", "Together these used 12 vCPU-minutes."]}}